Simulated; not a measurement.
{"material": "I-42m Zr₃GeO₈(001) on Fm-3m Cu(100)", "what": "A dielectric film's permittivity, and the inverse capacitance of its ideal interface, calculated in r²SCAN+rVV10", "check_against_measurements": "The interface capacitance from this method failed its check against measurements, so it is only an ideal, abrupt interface's and shouldn't be taken for a real device's. On six measured capacitors it did worse than guessing, being about 60 m²/F too low for two of amorphous Al₂O₃, for which sapphire stood in, and from 7 too low to 9 too high for the others. The permittivities were far better than guessing, but also missed the bars that were set beforehand: the static one through a few crystals with soft modes, and the electronic one narrowly.", "cell": {"method": "Both lattices are from r²SCAN+rVV10 in VASP, and the electrode is strained to fit the film. This is the pair's smallest fit, whose faces needn't be those that would grow. The learned potential PET-MAD, with D3's dispersion, relaxed 32 placings and chose the endings and how the two lie. r²SCAN+rVV10 in our DFT code then relaxed the stack to 0.01 eV/Å, within any symmetry that it nearly had, and with the electrode's last 3 Å held where that potential left it. The DFT runs have no spin. It wasn't searched for unstable modes, and nothing tests whether the two would react.", "film": {"bulk_lattice_lengths_A": [5.009, 5.009, 10.454], "atoms": 60, "thickness_between_outer_atoms_A": 25.3, "plane_at_the_interface_before_relaxing": "2 O"}, "electrode": {"bulk_lattice_lengths_A": [3.569, 3.569, 3.569], "atoms": 24, "thickness_between_outer_atoms_A": 9.0, "plane_at_the_interface_before_relaxing": "4 Cu", "strain_in_the_plane": "−0.8% and −0.8%"}, "shortest_distance_across": "2.01 Å, from the electrode's Cu to the film's O"}, "definitions": "The permittivity is along the film's normal. For a film of thickness t, 1/C per area is t/(ε ε₀) plus this one interface's inverse capacitance, and a capacitor's other interface adds its own. t counts from where the film would begin if all its atoms had the density of its middle, and each Å by which that plane is moved into the film adds 11.29/ε m²/F. A negative value only means that the film acts thinner than t. The added oxide thickness is the same quantity in Å of SiO₂. The electrode's imperfect screening is included. A small part of that, the Fermi level's rise within its bands, was worked out from its levels outside the program. Here t counts from 1.53 Å above the electrode's highest atom. Our DFT code's own output counts t from the input's dielectric_boundary, midway between the two sides, and lacks that small part, so it prints another value.", "with_relaxed_ions": {"method": "r²SCAN+rVV10, on 5×5 k-points with 0.15 eV of Gaussian smearing. A charged sheet over the film draws in 3×10¹² electrons per cm², and the values come from a straight line through the potential's change in the film. The ions relax in its field, at 0 K, with the film free along its normal and in shear but clamped in its plane. Constant forces cancel those that the first relaxation left.", "program": "Our DFT code (PAW, 500 eV)", "known_error": "The permittivity was a median of 4% from measurements at room temperature, on 39 crystals, but four of the five measured above 30 came out 18 to 110% too high. The inverse capacitance failed its check, and in trials on about 40 stacks a thicker film, a tighter relaxation or an electrode's finer k-mesh moved it by up to 0.8 m²/F, but for one that then fell into another structure.", "errors_from_the_lines_bend_and_any_leak_alone": {"permittivity": 0.09, "inverse_capacitance_m2_per_F": 0.05}, "static_permittivity": 15.7, "inverse_interface_capacitance_m2_per_F": 0.9, "added_oxide_thickness_A": 0.3}, "with_frozen_ions": {"method": "r²SCAN+rVV10, on 5×5 k-points with 0.15 eV of Gaussian smearing. A charged sheet over the film draws in 3×10¹² electrons per cm², and the values come from a straight line through the potential's change in the film. The ions are frozen.", "program": "Our DFT code (PAW, 500 eV)", "known_error": "The permittivity was 5% too high on average, against 36 measured crystals. This inverse capacitance wasn't compared with measurements. A k-mesh twice as fine moved it by up to 0.3 m²/F on ten electrodes. VASP repeated it within 0.5 on five of the six stacks that had a value in both codes.", "errors_from_the_lines_bend_and_any_leak_alone": {"permittivity": 0.005, "inverse_capacitance_m2_per_F": 0.03}, "electronic_permittivity": 4.55, "inverse_interface_capacitance_m2_per_F": -0.5, "added_oxide_thickness_A": -0.2}, "bulk_crystal": {"method": "The dielectric response of the film's bulk crystal in r²SCAN+rVV10, along the film's normal, at 0 K and in a fixed cell", "program": "our DFT code", "known_error": "Against measurements, the electronic value was 5% too high on average (41 crystals). The static one was a median of 5% off (43), but up to 60% too high where a mode is soft, and over three times too high in rutile.", "pressure_at_this_lattice_GPa": -0.3, "static_permittivity": 15.7, "electronic_permittivity": 4.56}, "structure": {"about": "As relaxed above. The first 60 atoms are the film's.", "cell_in_the_plane_A": [[5.009, 0.0], [0.0, 5.009]], "symbols": "O O Zr Zr O O O O Zr Ge O O O O Zr Zr O O O O Zr Ge O O O O Zr Zr O O O O Zr Ge O O O O Zr Zr O O O O Zr Ge O O O O Zr Zr O O O O Zr Ge O O Cu Cu Cu Cu Cu Cu Cu Cu Cu Cu Cu Cu Cu Cu Cu Cu Cu Cu Cu Cu Cu Cu Cu Cu", "positions_A": "3.68 3.65 42.28; 1.36 1.33 42.28; 2.52 -0.01 41.33; 5.02 2.49 41.33; 1.02 3.99 40.44; 4.02 0.99 40.44; 3.60 3.57 39.61; 1.44 1.41 39.61; 5.02 -0.01 38.73; 2.52 2.49 38.71; 3.60 1.41 37.79; 1.44 3.57 37.79; 1.00 0.97 37.04; 4.04 4.01 37.04; 0.02 2.49 36.10; 2.52 -0.01 36.10; 3.50 1.51 35.16; 1.54 3.47 35.16; 1.08 1.05 34.41; 3.96 3.93 34.41; 2.52 2.49 33.48; 0.02 -0.01 33.48; 1.08 3.93 32.55; 3.96 1.05 32.55; 3.50 3.47 31.82; 1.54 1.51 31.82; 2.52 -0.01 30.87; 0.02 2.49 30.87; 1.00 4.01 29.92; 4.04 0.97 29.92; 3.59 3.56 29.19; 1.45 1.42 29.19; 0.02 -0.01 28.26; 2.52 2.49 28.26; 3.59 1.42 27.33; 1.45 3.56 27.33; 1.00 0.97 26.59; 4.04 4.01 26.59; 0.02 2.49 25.64; 2.52 -0.01 25.64; 3.50 1.51 24.70; 1.54 3.47 24.70; 1.09 1.06 23.96; 3.95 3.92 23.96; 2.52 2.49 23.03; 0.02 -0.01 23.03; 1.09 3.92 22.11; 3.95 1.06 22.11; 3.50 3.47 21.34; 1.54 1.51 21.34; 2.52 -0.01 20.41; 0.02 2.49 20.41; 1.00 4.01 19.50; 4.04 0.97 19.50; 3.61 3.59 18.63; 1.43 1.40 18.63; 0.02 5.00 17.81; 2.52 2.49 17.73; 3.65 1.37 16.96; 1.39 3.62 16.96; 0.02 5.00 6.00; 3.77 1.24 7.74; 0.02 5.00 9.54; 3.77 1.24 11.34; 0.02 5.00 13.14; 3.81 1.20 14.97; 2.52 5.00 6.00; 1.27 1.24 7.74; 2.52 5.00 9.53; 1.27 1.24 11.32; 2.52 5.00 13.13; 1.27 1.24 14.84; 0.02 2.49 6.00; 3.77 3.74 7.74; 0.02 2.49 9.53; 3.77 3.74 11.32; 0.02 2.49 13.13; 3.77 3.74 14.84; 2.52 2.49 6.00; 1.27 3.74 7.74; 2.52 2.49 9.54; 1.27 3.74 11.34; 2.52 2.49 13.16; 1.23 3.78 14.97"}, "run_times": ["structure search with the learned potential PET-MAD and D3 (84 atoms): 206 s on 16 vCPUs (Intel Xeon).", "r²SCAN+rVV10 relaxation of the stack in our DFT code (84 atoms): 155 s on 16 vCPUs (AMD EPYC).", "r²SCAN+rVV10 gating of the stack with frozen ions in our DFT code (84 atoms): 185 s on 16 vCPUs (AMD EPYC).", "r²SCAN+rVV10 gating of the stack with relaxed ions in our DFT code (84 atoms): 1,062 s on 16 vCPUs (AMD EPYC).", "r²SCAN+rVV10 dielectric response of the bulk crystal in our DFT code (12 atoms): 71 s on 16 vCPUs (AMD EPYC)."]}